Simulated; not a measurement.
{"material": "amorphous PTaO₅ on 4H-SiC", "family": "amorphous insulators on GaN and silicon carbide", "design": {"channel": "4H-SiC", "host": "P", "guest": "Ta", "share": 0.5, "nitrogen": 0}, "what": "one cell of amorphous PTaO₅", "formula": "Ta15O75P15", "method": "Quenched from the melt with the learned potential PET-MAD, which also gave the vibrations, and relaxed with its cell in r²SCAN (our DFT code). The gap with vibrations is from one snapshot, so its difference from the gap at rest is noisy. A gap is at Γ. It passes over one filled level for every 20 anions, and up to as many empty ones that are spread over fewer than ten atoms. The optical permittivity is from r²SCAN in VASP.", "check_against_measurements": {"summary": "Barriers for holes were compared with 18 photoemission values from three groups, mostly of simple oxides on GaN. A change of insulator within one group's values was 0.63 eV off, against 1.03 eV for predicting no change, but among the metal oxides alone it was hardly better than predicting no change. Barriers for electrons failed the same check (1.6 eV off, no better than no change), and oxynitrides, the interface's own dipole and the other properties are unchecked.", "properties": {"barrier for holes": {"bar": "missed, with an error in a change of 0.63 eV, where 0.5 was allowed and predicting no change gives 1.03", "least_change_taken_as_resolved": "0.65 eV"}}, "failed": {"barrier for electrons": "an error in a change of 1.63 eV, against a bar of 0.50 and 1.60 for predicting no change"}}, "known_limit": "Against 12 measured cases on GaN and SiC, ten of this method's conduction edges were within about 0.8 eV, as often high as low. MgO's was about 3 eV too low, and that of an oxide of Al and Ti 1.5 eV too high. So a change in the barrier for electrons between insulators was no better than predicting none.", "caveats": ["By our own rule, a cell is partly crystallised if its cations' strongest Bragg peak is over half a perfect crystal's. Glassy ones have 0.15 to 0.4 of it, and some lie between.", "The hybrid's gaps of these glasses can miss those of real films by about 2 eV either way. Silica's is 9.9 eV against a measured 8.9 (Afanas'ev and Stesmans, 2000), and MgO's barriers on GaN are 2.3 eV for holes and 0.1 for electrons, against a measured 1.2 and 2.8 (Supardan and colleagues, 2019)."], "quench_ps": 14.4, "partly_crystallised": false, "density_g_cm3": 4.377, "optical_permittivity_zz": 2.956, "gap_ev": {"r2scan": 3.458, "hse06": 4.591, "dielectric_dependent_pbe0": 6.216, "dielectric_dependent_pbe0_with_vibrations": 5.67}, "cations": {"P": {"anions_around": 4.0, "median_bond_angstrom": 1.544}, "Ta": {"anions_around": 5.733, "median_bond_angstrom": 1.978}}, "largest_force_left_ev_angstrom": 0.042, "structure_from_learned_potential": {"lattice_angstrom": [[11.93, 0.0, 0.0], [0.0, 11.93, 0.0], [0.0, 0.0, 11.93]], "sites_fractional": [["P", 0.4634, 0.4037, 0.0372], ["O", 0.5907, 0.3298, 0.4625], ["O", 0.5565, 0.0449, 0.087], ["P", 0.7496, 0.2347, 0.1436], ["O", 0.274, 0.8513, 0.4027], ["O", 0.1758, 0.7019, 0.248], ["O", 0.2455, 0.8209, 0.8164], ["O", 0.2863, 0.5561, 0.8729], ["O", 0.4611, 0.8878, 0.1913], ["O", 0.1145, 0.2908, 0.4687], ["O", 0.7548, 0.3687, 0.1388], ["O", 0.1859, 0.8902, 0.5923], ["O", 0.9679, 0.7989, 0.3873], ["O", 0.1919, 0.1001, 0.5365], ["Ta", 0.8484, 0.1677, 0.3391], ["P", 0.098, 0.1553, 0.939], ["O", 0.8185, 0.8018, 0.0022], ["O", 0.4616, 0.3641, 0.1525], ["P", 0.6351, 0.4395, 0.437], ["Ta", 0.1296, 0.8159, 0.3461], ["O", 0.8245, 0.9088, 0.5344], ["P", 0.1229, 0.9919, 0.5486], ["Ta", 0.3668, 0.1706, 0.8775], ["O", 0.7847, 0.7785, 0.2385], ["O", 0.8284, 0.0022, 0.3241], ["O", 0.1167, 0.6553, 0.7771], ["O", 0.3828, 0.4732, 0.6815], ["Ta", 0.8271, 0.6903, 0.1173], ["O", 0.7036, 0.7353, 0.8263], ["O", 0.5718, 0.9053, 0.8275], ["O", 0.1302, 0.6924, 0.4709], ["O", 0.537, 0.1475, 0.9011], ["Ta", 0.8014, 0.6235, 0.5564], ["P", 0.3431, 0.621, 0.9697], ["O", 0.7504, 0.7199, 0.4529], ["O", 0.7728, 0.4565, 0.8874], ["O", 0.2509, 0.6573, 0.0497], ["O", 0.6639, 0.2168, 0.0454], ["O", 0.4041, 0.877, 0.647], ["Ta", 0.2184, 0.049, 0.0962], ["P", 0.3308, 0.3542, 0.675], ["O", 0.714, 0.0394, 0.9482], ["P", 0.6784, 0.5094, 0.9432], ["Ta", 0.1354, 0.7667, 0.1041], ["Ta", 0.1507, 0.1564, 0.3781], ["O", 0.2895, 0.6705, 0.642], ["O", 0.8396, 0.5431, 0.2134], ["P", 0.6156, 0.1084, 0.9903], ["O", 0.0144, 0.0042, 0.6163], ["O", 0.4233, 0.6964, 0.4662], ["Ta", 0.4194, 0.8668, 0.8212], ["Ta", 0.3229, 0.7933, 0.5478], ["P", 0.0798, 0.5748, 0.4824], ["Ta", 0.7138, 0.8772, 0.9064], ["O", 0.3884, 0.2581, 0.7347], ["O", 0.6153, 0.8523, 0.0403], ["O", 0.9806, 0.6946, 0.1173], ["O", 0.2138, 0.3827, 0.7271], ["O", 0.8268, 0.1791, 0.4808], ["O", 0.1143, 0.5001, 0.3836], ["O", 0.5901, 0.4265, 0.9956], ["O", 0.3198, 0.3243, 0.5501], ["O", 0.0104, 0.1644, 0.319], ["O", 0.0392, 0.8456, 0.7598], ["O", 0.9955, 0.1919, 0.8848], ["O", 0.0768, 0.881, 0.2116], ["O", 0.5919, 0.5673, 0.8538], ["O", 0.2099, 0.1961, 0.8728], ["Ta", 0.2323, 0.3855, 0.4256], ["O", 0.8152, 0.9289, 0.784], ["O", 0.4663, 0.6175, 0.2701], ["O", 0.091, 0.9779, 0.4216], ["O", 0.7411, 0.4813, 0.5021], ["O", 0.3699, 0.0253, 0.8128], ["O", 0.217, 0.0757, 0.253], ["O", 0.5512, 0.5408, 0.4521], ["O", 0.8631, 0.3524, 0.3167], ["O", 0.3419, 0.1154, 0.0309], ["O", 0.4074, 0.3318, 0.9468], ["O", 0.6763, 0.4575, 0.309], ["O", 0.6998, 0.2024, 0.2577], ["O", 0.6772, 0.6144, 0.6638], ["O", 0.1239, 0.026, 0.9556], ["P", 0.7916, 0.4321, 0.2504], ["Ta", 0.2314, 0.5496, 0.7219], ["O", 0.2326, 0.8895, 0.08], ["O", 0.9519, 0.5771, 0.4994], ["O", 0.1257, 0.1862, 0.0657], ["O", 0.4163, 0.5317, 0.0294], ["P", 0.508, 0.9138, 0.082], ["O", 0.4124, 0.716, 0.9247], ["Ta", 0.9064, 0.8856, 0.6695], ["P", 0.6158, 0.6627, 0.7666], ["O", 0.0848, 0.7728, 0.9456], ["P", 0.4435, 0.5926, 0.3871], ["O", 0.8784, 0.7289, 0.6519], ["O", 0.7095, 0.5994, 0.0332], ["O", 0.8611, 0.1817, 0.1339], ["O", 0.4272, 0.9152, 0.9815], ["P", 0.1255, 0.7775, 0.8249], ["O", 0.2585, 0.2755, 0.3219], ["O", 0.1351, 0.5174, 0.5847], ["O", 0.5094, 0.7204, 0.7367], ["Ta", 0.8287, 0.8566, 0.3792], ["O", 0.3462, 0.5079, 0.4108]]}, "structure_after_r2scan": {"lattice_angstrom": [[11.813, -0.419, 0.093], [-0.419, 11.674, 0.255], [0.093, 0.255, 12.068]], "sites_fractional": [["P", 0.4478, 0.3915, 0.0392], ["O", 0.5696, 0.3161, 0.4722], ["O", 0.5627, 0.041, 0.0856], ["P", 0.7533, 0.2416, 0.146], ["O", 0.2853, 0.8512, 0.3985], ["O", 0.1714, 0.7024, 0.2456], ["O", 0.2489, 0.8102, 0.8107], ["O", 0.275, 0.5534, 0.8731], ["O", 0.4573, 0.8678, 0.1803], ["O", 0.1123, 0.2847, 0.4748], ["O", 0.7481, 0.3779, 0.149], ["O", 0.2059, 0.8916, 0.5899], ["O", 0.9693, 0.8017, 0.3569], ["O", 0.2196, 0.1038, 0.5201], ["Ta", 0.8509, 0.1704, 0.3395], ["P", 0.0904, 0.1459, 0.9436], ["O", 0.8217, 0.815, 0.9968], ["O", 0.4332, 0.3395, 0.1501], ["P", 0.6226, 0.4301, 0.4485], ["Ta", 0.1403, 0.8194, 0.3393], ["O", 0.8505, 0.9058, 0.5265], ["P", 0.1452, 0.9921, 0.5435], ["Ta", 0.3638, 0.1641, 0.8777], ["O", 0.7713, 0.7849, 0.2357], ["O", 0.8268, 0.0037, 0.3196], ["O", 0.1103, 0.6452, 0.7643], ["O", 0.3838, 0.4807, 0.6863], ["Ta", 0.8194, 0.704, 0.118], ["O", 0.7038, 0.7392, 0.8261], ["O", 0.5804, 0.9107, 0.8196], ["O", 0.1158, 0.6999, 0.4723], ["O", 0.5382, 0.1552, 0.9046], ["Ta", 0.7944, 0.6165, 0.5682], ["P", 0.3347, 0.6118, 0.9712], ["O", 0.7517, 0.7132, 0.4595], ["O", 0.7641, 0.4606, 0.8978], ["O", 0.2441, 0.6405, 0.0551], ["O", 0.6741, 0.2228, 0.0443], ["O", 0.4225, 0.885, 0.6437], ["Ta", 0.2031, 0.038, 0.104], ["P", 0.33, 0.3572, 0.6736], ["O", 0.7179, 0.0519, 0.9401], ["P", 0.6704, 0.5105, 0.9531], ["Ta", 0.1407, 0.76, 0.0951], ["Ta", 0.158, 0.1644, 0.3717], ["O", 0.2928, 0.6721, 0.6331], ["O", 0.8342, 0.5559, 0.2228], ["P", 0.6206, 0.1145, 0.9874], ["O", 0.0405, 0.0072, 0.6165], ["O", 0.4493, 0.7117, 0.4663], ["Ta", 0.424, 0.8673, 0.819], ["Ta", 0.3431, 0.8007, 0.5444], ["P", 0.0698, 0.5748, 0.4875], ["Ta", 0.7201, 0.8884, 0.8977], ["O", 0.385, 0.259, 0.7309], ["O", 0.6178, 0.851, 0.0321], ["O", 0.9752, 0.7185, 0.1231], ["O", 0.2098, 0.376, 0.7248], ["O", 0.828, 0.1688, 0.4799], ["O", 0.0998, 0.5054, 0.3876], ["O", 0.5799, 0.4225, 0.012], ["O", 0.3189, 0.3395, 0.5491], ["O", 0.0144, 0.1661, 0.3173], ["O", 0.0429, 0.8405, 0.7626], ["O", 0.9902, 0.1895, 0.8938], ["O", 0.1108, 0.9019, 0.2019], ["O", 0.5831, 0.5649, 0.8657], ["O", 0.2043, 0.1765, 0.8685], ["Ta", 0.2221, 0.4003, 0.4319], ["O", 0.8252, 0.9399, 0.773], ["O", 0.4927, 0.6274, 0.2773], ["O", 0.1018, 0.974, 0.4227], ["O", 0.728, 0.4696, 0.5166], ["O", 0.3735, 0.0226, 0.8072], ["O", 0.2276, 0.0921, 0.2503], ["O", 0.5432, 0.5323, 0.4625], ["O", 0.858, 0.3589, 0.3231], ["O", 0.334, 0.1001, 0.0257], ["O", 0.3991, 0.3268, 0.941], ["O", 0.6692, 0.4523, 0.3219], ["O", 0.7, 0.1921, 0.2558], ["O", 0.6669, 0.6085, 0.6739], ["O", 0.096, 0.0135, 0.9726], ["P", 0.7847, 0.4382, 0.2598], ["Ta", 0.2286, 0.5459, 0.7205], ["O", 0.2383, 0.8826, 0.0514], ["O", 0.9426, 0.5663, 0.5145], ["O", 0.1305, 0.1821, 0.0635], ["O", 0.4027, 0.5193, 0.0308], ["P", 0.5105, 0.9062, 0.0748], ["O", 0.4105, 0.7133, 0.93], ["Ta", 0.9182, 0.8878, 0.6664], ["P", 0.611, 0.6623, 0.7734], ["O", 0.0856, 0.7433, 0.9402], ["P", 0.4548, 0.6044, 0.3915], ["O", 0.8764, 0.7267, 0.6553], ["O", 0.7047, 0.6028, 0.038], ["O", 0.8697, 0.2052, 0.1352], ["O", 0.4349, 0.9159, 0.9731], ["P", 0.1253, 0.7639, 0.82], ["O", 0.254, 0.3036, 0.3209], ["O", 0.1346, 0.5134, 0.5814], ["O", 0.5053, 0.7171, 0.7424], ["Ta", 0.8309, 0.8536, 0.3741], ["O", 0.3385, 0.5342, 0.411]]}, "run_times": ["r²SCAN and HSE06 on the channel's crystal in our DFT code (8 atoms): 8 s on 16 vCPUs (Intel Xeon).", "melt, quench and vibrations of the glass with PET-MAD, 6 runs (105 atoms): 805 to 1,474 s each on 4 vCPUs (AMD EPYC, Intel Xeon).", "r²SCAN relaxation of the glass in our DFT code, 6 runs (105 atoms): 225 to 546 s each on 16 vCPUs (AMD EPYC, Intel Xeon).", "levels of the glass in our DFT code, once with HSE06 and twice with dielectric-dependent PBE0, 6 runs (105 atoms): 241 to 330 s each on 16 vCPUs (AMD EPYC).", "melt and quench of the insulator on the channel with PET-MAD, 10 runs (278 atoms): 673 to 1,725 s each on 16 vCPUs (AMD EPYC, Intel Xeon).", "r²SCAN relaxation of the stack in our DFT code, 10 runs (374 atoms): 181 to 528 s each on 16 vCPUs (AMD EPYC, Intel Xeon)."]}